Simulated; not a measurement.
{"step": "H2O* → OH* + H*", "face": "Mo(110)", "about": "Part of a network of reactions for the thermal atomic layer deposition of Mo on itself. The slab was cut from the crystal at rev-vdW-DF2's lattice (a = 3.149 Å), and is 6.7 Å thick, with its lowest 50% of atoms held. In rev-vdW-DF2's tests of this slab with Cl, CO and an adatom, a finer k-mesh than the energies' moved an energy of adsorption by up to 0.03 eV (1.5%), a wider cell (where the site was the same) by 0.02 eV (0.8%), and more held layers by 0.02 eV (0.9%), where the percentages are of those energies' mean size. ", "method": "Plane-wave PAW DFT in our DFT code. rev-vdW-DF2 made the structures and vibrations, from starts that learned potentials proposed, and r²SCAN+rVV10, optB88-vdW and RPBE are single points on those structures. optB88-vdW is close kin to rev-vdW-DF2, so their agreement shows little, and RPBE has no dispersion, so it binds large fragments too weakly. A star marks what is adsorbed. Each fragment is alone in its cell on a clean face, where a film that grows is crowded and rough. Energies are electronic, with no zero-point energy unless they say so. The slab is Mo64, with its lowest 32 atoms held, in a cell of 1.12 nm² by 22.5 Å, with a dipole correction. Its k-mesh is 2×2 shifted for structures and 3×3 for energies, which are extrapolated from a Gaussian smearing of 0.2 eV. Each energy had a search for lower electronic states. rev-vdW-DF2's also tested for a magnet, and the other methods have spin only where it found one. Wavenumbers are with the slab held still, so by the reduced mass the stretch of a bond to one of its atoms is too low, by up to about half where that atom is much the lighter. Reactants and products are each at their lowest found, and apart, from runs that aren't among those timed here. Free molecules and solids were relaxed in rev-vdW-DF2 too, in cells and meshes of their own, and each method has one cutoff for them and the slab. Atoms count as bonded within 1.22 times the sum of their covalent radii plus 0.1 Å, and hollows of different stacking aren't told apart.", "search": "The learned potential PET-MAD began 18 scans and 40 guesses with the bonds half made, and refined the lowest, which it also tried at 24 other places. Another learned potential climbed from 32 copies of the lowest tops. DFT tried 1 of the lowest paths, and a lower one may exist. Moves between sites and conformers are taken to be faster than the step. One calculator jumped between all these structures, which is the likely cause of any warning on its trajectory's energy.", "known_errors": ["Against 15 barriers of small molecules on Ru, Rh, Ir and NiAl, derived from measurements (three are those of functionals that match molecular beams, one of them RPBE), the mean absolute error was 0.41 eV (46% of the mean size) in rev-vdW-DF2, 0.50 (55%) in r²SCAN+rVV10, 0.35 (39%) in optB88-vdW and 0.16 (18%) in RPBE. On average rev-vdW-DF2 put the 7 from the gas 0.56 eV (77%) too low, the 5 splittings on the surface 0.29 eV (31%) too low and the 3 recombinations 0.28 eV (22%) too high. In rev-vdW-DF2, 29 differences between them of over 0.2 eV (0.87 on average) were 58% off, and 86% had the right sign. So rev-vdW-DF2 missed our pass mark (0.2 eV and 25%, with differences under 50% off and 85% right in sign). RPBE met it. Trends between faces are barely tested. No measured case had a halogen, a precursor or a large ligand, or was on Mo or a silicide.", "A random 162 steps were searched again on PET-MAD alone, about three times as hard and from another seed. In rev-vdW-DF2 its top was over 0.1 eV lower (about 14% of a typical barrier) in 24, and that much higher in 11. Only 10 of the lower ones were converged saddles that lead to the products, and those were at most 0.5 eV lower.", "As a test of the program alone, VASP made r²SCAN+rVV10 single points on the same structures for 1099 steps of smaller fragments without spin. Its barriers differed from our DFT code's by a mean 0.004 eV (0.6% of their mean size), and by at most 0.03."], "outcome": "The top is a saddle that was converged on DFT's forces, with a negative curvature along its mode. DFT relaxations from its two sides gave the structures before and after it. Those could stop at 0.05 eV/Å, so either may be a shelf and no true minimum.", "top_above_the_reactants_eV": {"rev-vdW-DF2": 0.37, "r²SCAN+rVV10": 0.37, "optB88-vdW": 0.4, "RPBE": 0.54, "range": "0.17 eV, 40% of their mean size (0.03 eV without RPBE)"}, "top_above_the_free_molecule_eV": {"rev-vdW-DF2": -0.31, "r²SCAN+rVV10": -0.43, "optB88-vdW": -0.28, "RPBE": 0.25, "range": "0.68 eV, 214% of their mean size (0.15 eV without RPBE)", "signs": "differ, but only by RPBE's"}, "reaction_energy_eV": {"rev-vdW-DF2": -1.43, "r²SCAN+rVV10": -1.58, "optB88-vdW": -1.45, "RPBE": -1.17, "range": "0.41 eV, 29% of their mean size (0.15 eV without RPBE)", "signs": "agree"}, "rates": {"about": "By transition-state theory, at kT/h over the highest in free energy of the top and the two sides, with no tunnelling, diffusion or count of equivalent paths. Where two fragments meet, a constant is per site, and is to be multiplied by both coverages. The adsorbate's atoms vibrate harmonically on a rigid slab, with imaginary modes and those under 50 cm⁻¹ raised to that, which understates the entropy of what is loosely bound.", "°C": [200, 300, 400], "forward": {"rev-vdW-DF2_zero_point_change_to_the_top_eV": -0.18, "rev-vdW-DF2_prefactor_over_the_top_at_300_°C_per_s": "9.4e+11", "log10_rate_constant_per_s": {"rev-vdW-DF2": [9.9, 10.3, 10.5], "r²SCAN+rVV10": [9.9, 10.3, 10.5], "optB88-vdW": [9.5, 10.0, 10.3], "RPBE": [8.1, 8.8, 9.3], "range": [1.8, 1.5, 1.2], "range_without_RPBE": [0.4, 0.3, 0.2]}}, "backward": {"rev-vdW-DF2_zero_point_change_to_the_top_eV": -0.07, "rev-vdW-DF2_prefactor_over_the_top_at_300_°C_per_s": "2.5e+13", "log10_rate_constant_per_s": {"rev-vdW-DF2": [-5.2, -1.9, 0.5], "r²SCAN+rVV10": [-6.7, -3.1, -0.6], "optB88-vdW": [-5.7, -2.3, 0.1], "RPBE": [-4.2, -1.0, 1.2], "range": [2.5, 2.1, 1.8], "range_without_RPBE": [1.5, 1.2, 1.1]}}, "from_the_gas": {"about": "Of an ideal gas that is trapped at every collision, and then either leaves or takes this step, on 15 sites a nm².", "collisions_per_site_and_s_at_10_Pa": [19000.0, 17000.0, 16000.0], "log10_chance_per_collision": {"rev-vdW-DF2": [0.0, -0.1, -0.2], "r²SCAN+rVV10": [0.0, 0.0, 0.0], "optB88-vdW": [0.0, -0.1, -0.2], "RPBE": [-4.5, -4.1, -3.8], "range": [4.5, 4.1, 3.8], "range_without_RPBE": [0.0, 0.1, 0.2]}}}, "in_rev-vdW-DF2": {"apart": {"H2O*": "O to 1 Mo", "H*": "H to 3 Mo", "OH*": "O to 3 Mo"}, "along_the_path": {"before": {"eV_against_the_top_on_the_structures_mesh": -0.26, "parting_O1–H3_Å": 0.98, "bonded": "O to 2 Mo"}, "top": {"eV_against_the_top_on_the_structures_mesh": 0.0, "parting_O1–H3_Å": 1.19, "bonded": "O to 2 Mo"}, "after": {"eV_against_the_top_on_the_structures_mesh": -1.81, "parting_O1–H3_Å": 2.79, "bonded": "O to 3 Mo; H to 3 Mo"}}, "at_the_top": {"bonds_to_the_slab_Å": {"O1–Mo(s)": [2.27, 2.33]}, "own_bonds_Å": {"O1–H2": 0.98, "O1–H3": 1.19}, "bader_charge_e": -0.37, "bader_charges_e": {"O1": -1.17, "H2": 0.57, "H3": 0.23}, "work_function_eV": {"clean": 4.84, "with_it": 4.46}, "d_band_centre_of_the_bonded_atoms_when_clean_eV": -0.21, "largest_move_of_a_slab_atom_Å": 0.11, "wavenumbers_cm-1": "1144i 141 204 325 410 610 805 1296 3510", "structure_Å": "O1 0.00 0.00 1.82; H2 0.15 0.48 2.66; H3 0.67 -0.95 1.58; Mo(s) -1.39 0.46 0.08; Mo(s) 1.43 0.38 0.02"}}, "notes": ["No barrier was sought between the gas and its adsorbed state."], "run_times": ["a search for a fragment's poses with the learned potential PET-MAD (67 atoms): 46 s on 16 vCPUs (AMD EPYC).", "a search for a step's saddles with the learned potential PET-MAD (67 atoms): 572 s on 16 vCPUs (AMD EPYC).", "rev-vdW-DF2 search for a saddle and its ends in our DFT code, with the learned potential PET-MAD choosing the steps (67 atoms): 449 s on 16 vCPUs (AMD EPYC).", "rev-vdW-DF2 relaxation of a slab in our DFT code (64 atoms): 29 s on 16 vCPUs (AMD EPYC).", "rev-vdW-DF2 single point on a slab in our DFT code, with a search for lower electronic states, 3 runs (64 to 67 atoms): 19 to 244 s each on 16 vCPUs (AMD EPYC).", "r²SCAN+rVV10 single point on a slab in our DFT code, with a search for lower electronic states, 2 runs (64 to 67 atoms): 112 to 123 s each on 16 vCPUs (AMD EPYC).", "optB88-vdW single point on a slab in our DFT code, with a search for lower electronic states, 2 runs (64 to 67 atoms): 37 s each on 16 vCPUs (AMD EPYC).", "RPBE single point on a slab in our DFT code, with a search for lower electronic states, 2 runs (64 to 67 atoms): 27 to 32 s each on 16 vCPUs (AMD EPYC).", "searches for saddles and their ends with a learned potential, and not DFT (67 atoms): 12 s on one shared H100.", "rev-vdW-DF2 force constants of an adsorbate by finite differences in our DFT code (67 atoms): 193 s on 16 vCPUs (AMD EPYC)."]}